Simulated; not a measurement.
{"step": "Si–H → bare Si + H in a nearby bond", "site": "a dangling bond on Si, backed by two Si and one O", "place": "0.4 Å into the Si from interface 1, the upper (001) face of Si under HfO₂", "stack": "HfO₂ on Si(001)", "series": ["H that leaves one passivated site, to end in a nearby bond (at H113, a dangling bond on Si, backed by two Si and one O) in a stack of HfO₂ on Si(001), by the charge", "the step X–H → bare X + H in a nearby bond (X is the site's own atom), at the dangling bonds in a stack of HfO₂ on Si(001)"], "model": "The clean cell has 237 atoms and is 10.9 × 10.9 Å in the plane. It repeats 17 Å of Si and 14 Å of amorphous HfO₂, with no vacuum. The cell is a periodic stack of 17 Å of Si(001), at its own r²SCAN lattice in the plane, and 14 Å of amorphous HfO₂, of about 10.0 g/cm³. The channel's two faces have 24 Si–O and 4 Si–H bonds, and 2 Si–Si between their own atoms. The film has just enough oxygen to close every shell. The learned potentials NEP89 and PET-MAD melted the film and cooled it over about 160 ps, with restraints that kept the faces' chosen bonds, the layers and a small dipole, and kept it from crystallising. It was chosen from several such quenches for a clean gap and a weak field in the channel, in r²SCAN. r²SCAN made and undid 24 defects in it, to let it settle, and relaxed its atoms and its period. A real interface has many local structures, and this is only one model.", "method": "Plane-wave PAW DFT in our DFT code, with waves that fade out about a cutoff of 510 eV and end at 561, the one k-point (¼, ¼, ¼) and 0.01 eV of Gaussian smearing. A model of springs sketched routes for this step, with its possible partners and the sides from which they meet. A learned potential followed those, and proposed 4 routes. The meta-GGA r²SCAN took a single point at each one's top, and relaxed the ends of each, with all atoms free in a fixed lattice. It ran a climbing-image nudged elastic band of five inner images on 2 of them, and the one with about the lowest top is given, with a preference for the named bonds and for low ends. The screened hybrid HSE06 then relaxed that route's ends and band again. The values in the double range-separated hybrid HISS are single points on HSE06's structures. The values in the GGA RPBE are single points on r²SCAN's structures. The periodic images of each stage's fitted dipole are removed by this study's own model of layered dielectrics. Every functional's start, top and end were solved with a search for lower electronic states. This is one step at one site of one model, and another mechanism can be lower. The energies have no vibrations, tunnelling or temperature.", "known_errors": "Against 10 measured activation energies of H₂'s reaction with dangling bonds and of the H's loss, with zero-point terms, HSE06 was 0.35 eV off on average (16% of their size). That missed our marks, but beat predicting no change between like cases. The others' mean misses were: HISS 0.36 eV (17%), r²SCAN 0.39 eV (18%). At the Si and Ge of a channel, its barriers counted from H₂ in the gas were on average 0.33 eV too low (21%), and its energies to free an H atom 0.48 eV too high (18%). Some of the measured barriers count from H₂ dissolved in the oxide, which could move that first error by 0.1 eV (6%) either way. Those are all in Si, SiGe, SiC or SiO₂, and no other material's, passivant's or step's energy was checked. In 162 cases drawn at random, a wider search from another seed found a top over 0.1 eV lower in r²SCAN for 11, by up to 1.05 eV (65% of its barrier). In 124 cases, VASP's r²SCAN barrier on the same structures differed by 0.01 eV on average (0.9%).", "notes": ["In r²SCAN another route's end, with the products placed otherwise, lies 0.69 eV under this one's, so the barrier from there is that much higher."], "conventions": "The reaction energy is the end's less the start's. Each is this route's own local minimum, with the reactants or the products side by side, and their lowest form can lie well under it. Atoms keep their numbers in the clean stack, but for added ones and the site's own H, which follow those, and z runs across the layers. Each near atom is given in one periodic image, so a bond may cross the cell's edge. An IAO charge is an atom's charge in our DFT code's intrinsic atomic orbitals.", "bonds_in_HSE06": {"broken": ["Si88–Si93", "Si102–H238"], "formed": ["Si88–H238", "Si93–H238"]}, "barrier_eV": {"HSE06": 2.81, "HISS": 3.07, "r²SCAN": 2.73, "RPBE": 2.58}, "reverse_barrier_eV": {"HSE06": 0.15, "HISS": 0.22, "r²SCAN": 0.13, "RPBE": 0.07}, "reaction_energy_eV": {"HSE06": 2.67, "HISS": 2.84, "r²SCAN": 2.6, "RPBE": 2.5}, "agreement_of_the_functionals": {"spread_of_the_barrier": "0.49 eV, or 17% of HSE06's barrier", "all_give_the_reaction_energy_one_sign": true}, "paths": {"HSE06": {"distance_along_it_angstrom": [0.0, 1.21, 2.3, 3.66, 4.71, 5.87, 6.74], "uncorrected_energy_eV": [0.0, 1.64, 1.89, 1.89, 1.94, 2.82, 2.68], "lengths_angstrom": {"Si88–Si93": [2.39, 2.4, 2.4, 2.4, 2.36, 2.72, 3.15], "Si88–H238": [4.56, 4.49, 3.99, 3.29, 2.84, 1.81, 1.64], "Si93–H238": [3.2, 3.4, 2.97, 2.17, 1.56, 1.56, 1.62], "Si102–H238": [1.48, 1.47, 1.76, 1.73, 1.83, 2.65, 3.15]}}, "r²SCAN": {"distance_along_it_angstrom": [0.0, 1.24, 2.37, 3.53, 4.4, 5.68, 6.49], "uncorrected_energy_eV": [0.0, 1.61, 1.83, 1.88, 1.88, 2.73, 2.61], "lengths_angstrom": {"Si88–Si93": [2.4, 2.4, 2.4, 2.41, 2.38, 2.74, 3.16], "Si88–H238": [4.56, 4.54, 3.96, 3.32, 2.88, 1.8, 1.65], "Si93–H238": [3.2, 3.41, 2.93, 2.2, 1.62, 1.56, 1.61], "Si102–H238": [1.48, 1.47, 1.74, 1.75, 1.8, 2.68, 3.14]}}}, "hydrogen's_vibrations_in_r²SCAN": {"moving_atoms_with_all_others_held": ["H238"], "harmonic_modes_per_cm": {"start": [633, 760, 2171], "top": [390, 647, 1748], "end": [407, 686, 1815]}, "note": "The top's unstable mode needs atoms that are held here, so it isn't among these, and the top's zero-point term keeps a mode too many.", "zero_point_energy_to_add_eV": {"barrier": {"H": -0.048, "D": -0.034}, "reverse_barrier": {"H": -0.008, "D": -0.005}, "reaction_energy": {"H": -0.041, "D": -0.029}}}, "rates": {"about": "Estimates as (kT/h) exp(−barrier/kT), with any zero-point term above, and with no entropy or tunnelling. They are for atoms that already lie as at that end, so the supply of a reactant isn't in them. A barrier under 0.15 eV has none, nor has a path with no top between its ends, or an end that is held or that lies over a dip. The isotope ratio is from the harmonic partition functions of the modes above. An error of 0.1 eV is a factor of 18 at 125 °C, and of 6 at 400 °C.", "forward at 125 °C": {"log10_per_second": {"HSE06": -22.0, "HISS": -25.3, "r²SCAN": -21.0, "RPBE": -19.1}, "spread_in_decades": 6.2, "rate_over_that_with_D_for_every_moving_H": 1.4}, "forward at 400 °C": {"log10_per_second": {"HSE06": -7.5, "HISS": -9.5, "r²SCAN": -6.9, "RPBE": -5.8}, "spread_in_decades": 3.7, "rate_over_that_with_D_for_every_moving_H": 1.2}, "reverse at 125 °C": {"log10_per_second": {"HISS": 10.2}, "rate_over_that_with_D_for_every_moving_H": 1.1}, "reverse at 400 °C": {"log10_per_second": {"HISS": 11.6}, "rate_over_that_with_D_for_every_moving_H": 1.0}}, "electrons_in_HSE06": {"gap of Si, eV": 1.13, "start": {"iao_charges": {"H238": -0.11, "Si102": 0.67, "Si88": 0.01, "Si93": -0.15}}, "top": {"iao_charges": {"H238": 0.0, "Si102": 0.32, "Si88": 0.11, "Si93": -0.04}, "localised orbitals over the valence edge of Si": [{"eV": 0.02, "spin": "both", "filling": 1.0, "largest_shares": {"Si102": 0.35, "Si94": 0.09, "Si93": 0.07}}, {"eV": 1.62, "spin": "both", "filling": 0.0, "largest_shares": {"Si88": 0.09, "H238": 0.05, "Si79": 0.05, "Si102": 0.05}}]}, "end": {"iao_charges": {"H238": -0.11, "Si102": 0.24, "Si88": 0.22, "Si93": 0.07}, "localised orbitals over the valence edge of Si": [{"eV": 0.1, "spin": "both", "filling": 1.0, "largest_shares": {"Si102": 0.4, "Si94": 0.09, "Si93": 0.08}}, {"eV": 1.58, "spin": "both", "filling": 0.0, "largest_shares": {"Si88": 0.1, "Si93": 0.1, "H238": 0.06, "Si79": 0.02}}]}}, "ends_in_HSE06": {"start": [{"atom": "H238", "bonds_angstrom": {"Si102": 1.483}}, {"atom": "Si102", "bonds_angstrom": {"H238": 1.483, "O107": 1.666, "Si93": 2.357, "Si94": 2.358}, "bond_angles_degrees": [106.9, 107.4, 108.9, 109.9, 110.6, 113.1]}, {"atom": "Si88", "bonds_angstrom": {"Si96": 2.36, "Si78": 2.361, "Si79": 2.382, "Si93": 2.394}, "bond_angles_degrees": [105.7, 107.5, 108.7, 109.0, 112.0, 113.7]}, {"atom": "Si93", "bonds_angstrom": {"Si102": 2.357, "Si85": 2.382, "Si88": 2.394, "Si103": 2.398}, "bond_angles_degrees": [98.8, 106.2, 108.9, 109.3, 115.6, 116.3]}], "end": [{"atom": "H238", "bonds_angstrom": {"Si93": 1.615, "Si88": 1.638}, "bond_angles_degrees": [150.7]}, {"atom": "Si102", "bonds_angstrom": {"O107": 1.728, "Si93": 2.409, "Si94": 2.46}, "bond_angles_degrees": [94.1, 100.2, 101.0]}, {"atom": "Si88", "bonds_angstrom": {"H238": 1.638, "Si96": 2.329, "Si78": 2.335, "Si79": 2.356}, "bond_angles_degrees": [93.1, 103.7, 112.8, 114.1, 114.9, 115.6]}, {"atom": "Si93", "bonds_angstrom": {"H238": 1.615, "Si85": 2.339, "Si103": 2.386, "Si102": 2.409}, "bond_angles_degrees": [101.1, 103.4, 110.4, 110.6, 112.6, 117.2]}]}, "near_atoms_in_HSE06_angstrom": {"start": {"H238": [0.38, -1.26, 2.71], "Si93": [-1.4, -0.06, 0.34], "Si88": [0.0, 1.28, -1.05], "Si102": [-0.31, -1.8, 1.51], "Si78": [1.37, -0.03, -2.46], "Si94": [1.25, -2.77, 0.04], "Si96": [1.47, 2.68, 0.15], "Si85": [-2.72, -1.39, -1.13], "Si103": [-2.85, 1.11, 1.85], "Si79": [-1.37, 2.64, -2.45], "O107": [-1.36, -2.98, 2.05], "O115": [-1.01, 3.58, 2.08], "O114": [-2.27, 1.67, 3.27], "O110": [2.86, 1.33, 2.96], "O105": [-3.97, -0.07, 2.3], "Si90": [-4.03, -2.78, 0.3], "Si67": [2.73, 1.32, -3.85], "Si101": [-2.45, -4.1, 1.49], "Si97": [2.33, -4.38, 1.31], "Si83": [2.69, 4.06, -1.3], "Hf146": [2.12, 0.77, 4.72], "O108": [2.6, -3.67, 2.77], "O177": [-2.02, -1.07, 4.81], "O227": [2.58, -1.25, 4.54], "Hf163": [-1.16, 0.87, 5.21], "O199": [0.51, -0.31, 5.41], "Si72": [-0.05, 4.0, -3.89], "O139": [0.09, -3.2, 4.65], "Hf185": [1.22, -2.08, 6.13]}, "top, those over 0.1 Å from the start": {"H238": [0.0, 0.0, 0.0], "Si93": [-1.48, -0.18, 0.44], "Si88": [0.06, 1.39, -1.16], "Si102": [-0.29, -1.76, 1.96], "Si94": [1.14, -2.67, 0.15], "O107": [-1.39, -3.03, 2.17]}, "end, those over 0.1 Å from the start": {"H238": [-0.41, 0.62, -0.03], "Si93": [-1.55, -0.36, 0.57], "Si88": [0.21, 1.51, -1.26], "Si102": [-0.23, -1.78, 2.0], "Si94": [1.13, -2.67, 0.16], "Si96": [1.55, 2.78, 0.16], "O107": [-1.34, -3.08, 2.24]}}, "other_routes_in_r²SCAN": ["Its top lies 0.07 eV over the given one's."], "run_times": ["r²SCAN relaxation in our DFT code (237 atoms): 120 s on 16 vCPUs (AMD EPYC).", "r²SCAN single point with a search for lower states in our DFT code, 6 runs (237 atoms): 243 to 1,460 s each on 16 vCPUs (AMD EPYC, Intel Xeon, Intel Xeon 6975P-C).", "sketches of the reaction's routes from a model of springs: 5 s on 2 vCPUs (AMD EPYC).", "searches for saddles and their ends with a learned potential, and not DFT (237 atoms): 29 s on one shared H100.", "r²SCAN single point in our DFT code, 4 runs (237 atoms): 50 to 136 s each on 16 vCPUs (AMD EPYC, Intel Xeon).", "r²SCAN relaxation of a reaction's end in our DFT code, 8 runs (237 atoms): 131 to 285 s each on 16 vCPUs (AMD EPYC, AMD EPYC 9755, Intel Xeon).", "r²SCAN elastic band in our DFT code, 2 runs (237 atoms): 1,257 to 1,823 s each on 16 vCPUs (AMD EPYC 9755, Intel Xeon).", "HSE06 relaxation in our DFT code (237 atoms): 712 s on 16 vCPUs (AMD EPYC).", "HSE06 single point with a search for lower states in our DFT code, 5 runs (237 atoms): 1,194 to 2,354 s each on 32 vCPUs (AMD EPYC, AMD EPYC 9755).", "HSE06 relaxation of a reaction's end in our DFT code (237 atoms): 580 s on 16 vCPUs (Intel Xeon).", "HSE06 relaxation of a reaction's end in our DFT code (237 atoms): 20 s on one H100.", "HSE06 elastic band in our DFT code (237 atoms): 4,825 s on 32 vCPUs (Intel Xeon).", "HSE06 single point with a search for lower states in our DFT code (237 atoms): 78 s on one H100.", "HISS single point with a search for lower states in our DFT code, 6 runs (237 atoms): 1,286 to 4,932 s each on 32 vCPUs (AMD EPYC, AMD EPYC 9755, Intel Xeon).", "RPBE single point with a search for lower states in our DFT code, 6 runs (237 atoms): 135 to 664 s each on 16 vCPUs (AMD EPYC, AMD EPYC 9755, Intel Xeon).", "r²SCAN displacements of hydrogen in our DFT code, 3 runs (237 atoms): 380 to 1,768 s each on 16 vCPUs (Intel Xeon)."]}